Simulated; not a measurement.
{"formula": "Y2CoPdO6", "space_group": "P2_1/c", "property": "lattice thermal conductivity", "of": {"temperature_K": 300}, "method": {"name": "the phonons' Boltzmann equation with three-phonon, four-phonon and isotope scattering but none by spins, and wave-like tunnelling between branches, on forces from r²SCAN+U", "program": "The DFT code, phono3py 4.13 and FourPhonon 1.3, with our own scripts for the force constants", "known_error": "In our test of r²SCAN near 300 K on 44 crystals that are bonded in three dimensions, it lay typically 13% above single crystals' measured values and 50% above polycrystals', and one in ten was off by a factor of 2. None of those was a metal or a magnet, or held hydrogen."}, "notes": ["The crystal is taken as perfectly ordered, and any mixing of its elements on one kind of site, as in a solid solution, would usually lower the conductivity, and greatly if their masses differ widely.", "The conductivity is a mean over directions, for the perfect lattice as it is at 0 K, whether or not that survives to this temperature.", "The force constants were fitted to the forces in 36 randomly displaced supercells, with Born charges found by perturbation theory with PBEsol+U, on the crystal as relaxed in that, with a U of 3.32 eV on Co.", "The strongest bonds set the cubic forces' share, which says little of a loosely held atom.", "The carriers' medians are weighted by the heat that each mode carries, and that of the free path needn't be the product of the other two. These medians follow whichever modes still carry the heat, so more scattering can raise them.", "Branches are counted from the lowest at each wavevector.", "The phonons' mesh has 315 wavevectors, and a listed mode's share of the heat is that of all its equivalent wavevectors together. The modes nearest Γ also stand for the longer waves that the mesh misses, so their shares, and those of the lowest frequencies, depend on the mesh.", "Tunnelling between branches is in the conductivity, and is left out of the shares of the heat and of the medians.", "An element's sites are numbered in the order in which the structure lists them.", "The heat capacity and the diffusivity too are the vibrations' alone.", "Wavevectors q are in the reciprocal axes of the conventional cell.", "The remaining notes are on the crystal's structure and ground state.", "In our tests on oxides, the gap in r²SCAN with a U missed measured ones by 0.5 eV on average, and was about as often too wide as too narrow.", "r²SCAN+U can choose the wrong magnetic order, or give one to a crystal that really has none."], "caution": "Some of these results are doubtful; see the notes after them.", "values": {"conductivity_W_per_m_K": 5.5, "conductivity_by_axis_W_per_m_K": {"a": 5.1, "b": 6.2, "c": 4.9}, "principal_conductivities_W_per_m_K": [4.9, 5.4, 6.2], "isotopically_pure_conductivity_W_per_m_K": 5.5, "conductivity_in_100_nm_grains_W_per_m_K": 3.9, "conductivity_by_axis_within_one_100_nm_grain_W_per_m_K": {"a": 3.7, "b": 4.2, "c": 3.6}, "frequency_below_which_heat_is_carried_in_100_nm_grains_cm-1": {"50%": 82, "90%": 245}, "percent_of_heat_by_the_lowest_three_branches_in_100_nm_grains": 62, "lattice_thermal_diffusivity_mm2_per_s": 1.9, "isochoric_heat_capacity_MJ_per_m3_K": 2.87, "heat_carriers": {"median_free_path_nm": 33, "median_speed_km_per_s": 3.1, "median_lifetime_ps": 8.5, "percent_of_heat_capacity_that_carries_half_the_heat": 0.6}, "frequency_below_which_heat_is_carried_cm-1": {"50%": 67, "90%": 202}, "percent_of_heat_by_frequency_cm-1": {"0 to 50": 26, "50 to 100": 48, "100 to 150": 9, "150 to 200": 7, "200 to 250": 4, "250 to 300": 2, "over 300": 5}, "percent_of_heat_by_branch": {"1": 24, "2": 22, "3": 27, "4": 4, "5": 2, "6": 1, "7 to 60": 20}, "modes_that_carry_the_most_heat": [{"branch": 3, "at": "q = (0, 1/7, 0)", "equivalent_wavevectors": 2, "frequency_cm-1": 57, "speed_km_per_s": 6.7, "lifetime_ps": 32, "percent_of_heat": 6.3}, {"branch": 3, "at": "q = (1/9, 0, 0)", "equivalent_wavevectors": 2, "frequency_cm-1": 53, "speed_km_per_s": 6.0, "lifetime_ps": 24, "percent_of_heat": 3.6}, {"branch": 3, "at": "q = (1/9, 0, −1/5)", "equivalent_wavevectors": 2, "frequency_cm-1": 50, "speed_km_per_s": 6.0, "lifetime_ps": 25, "percent_of_heat": 3.5}, {"branch": 3, "at": "q = (0, 1/7, 1/5)", "equivalent_wavevectors": 4, "frequency_cm-1": 82, "speed_km_per_s": 6.4, "lifetime_ps": 11, "percent_of_heat": 3.2}, {"branch": 3, "at": "q = (1/9, 1/7, 0)", "equivalent_wavevectors": 4, "frequency_cm-1": 80, "speed_km_per_s": 6.3, "lifetime_ps": 8.5, "percent_of_heat": 2.4}, {"branch": 3, "at": "q = (1/9, 1/7, −1/5)", "equivalent_wavevectors": 4, "frequency_cm-1": 76, "speed_km_per_s": 6.3, "lifetime_ps": 8.5, "percent_of_heat": 2.4}, {"branch": 3, "at": "q = (0, 0, 1/5)", "equivalent_wavevectors": 2, "frequency_cm-1": 54, "speed_km_per_s": 5.9, "lifetime_ps": 16, "percent_of_heat": 2.4}, {"branch": 2, "at": "q = (0, 1/7, 0)", "equivalent_wavevectors": 2, "frequency_cm-1": 33, "speed_km_per_s": 3.9, "lifetime_ps": 31, "percent_of_heat": 2.1}], "heat_capacity_weighted_anharmonic_linewidth_percent_of_frequency": 2.0, "cubic_forces_at_classical_thermal_displacements_percent_of_harmonic": 15, "four_phonon_percent_of_heat_carrying_phonons_scattering": 7, "tunnelling_percent_of_conductivity": 9}, "structure": {"cell": {"a": 5.271, "b": 5.704, "c": 9.243, "beta": 124.73}, "sites": [["Y", "4e", 0.2263, 0.0761, 0.7499], ["Co", "2a", 0, 0, 0], ["Pd", "2d", 0.5, 0, 0.5], ["O", "4e", 0.1296, 0.1893, 0.4418], ["O", "4e", 0.2563, 0.6976, 0.4392], ["O", "4e", 0.3711, 0.0459, 0.251]], "relaxed_in": "r²SCAN+U (U = 2.3 eV on Co)", "starting_structure": "a calculated one from the Alexandria database"}, "ground_state": {"method": "r²SCAN+U", "program": "dft", "energy_above_hull_meV_per_atom": 21, "magnetic_order": "antiferromagnetic"}, "notes_on_the_results": {"notes": ["Those differ slightly, which adds to the error of any difference between the runs, and can by itself fail a check.", "The direction of the lowest principal value lies 14° from c.", "The forces are those of the antiferromagnetic state that was calculated, at 0 K. Its spins or orbitals then have less symmetry than the crystal, so the fit averages the force constants over their domains, and misses the harmonic forces by 0.8%. Heat that the spins carry is left out, and so is their scattering of phonons. That scattering would lower the lattice's part, above all where the spins are disordered. In our test at 300 K, MnF₂, MnO and MnTe, and NiO and Fe₂O₃ with a U, came out at 0.7 to 1.4 times their measured conductivities, but Cr₂O₃ at 3.4 times.", "The conductivity would be 8% higher without four-phonon scattering, and unchanged in the relaxation-time approximation.", "Our own correction for the longest sound waves, which phono3py's mesh samples poorly, gives 17% of the conductivity.", "The grains' walls are taken to scatter every phonon. The conductivity in grains includes 0.48 W/(m K) of tunnelling, which was calculated again with the walls' scattering added to the modes' widths. The values by axis within one grain include tunnelling.", "Tunnelling isn't calculated again for the mean values without four-phonon scattering and with one isotope of each element, but is held at 0.47 W/(m K).", "By the fitted force constants, the lowest optical mode at Γ is 90 cm⁻¹, with 57% of its kinetic energy on Y, 23% on O (12% on O1) and 17% on Pd; and the lowest mode of the waves that double the cell, at q = (0, 0, 1/2), is 67 cm⁻¹, moving the atoms mostly along a, with 44% of its kinetic energy on Y, 23% on Pd, 22% on O and 11% on Co. A mode can be low because its atoms are heavy, so these shares needn't show which atom is held most loosely.", "A separate calculation of its harmonic spectrum, by frozen waves, found no imaginary mode at its own wavevectors."]}, "run_times": {"this_property": ["Drawing of randomly displaced supercells: 2 s on 4 vCPUs (AMD EPYC).", "r²SCAN+U single point, with its SCF unconverged, 2 runs (spin-polarised): 29 min (160 atoms, 3 k-points) and 5.1 h (200 atoms, 6 k-points) on 16 vCPUs (Intel Xeon).", "r²SCAN+U single point, 2 runs (spin-polarised): 86 min (160 atoms, 3 k-points) and 3.6 h (200 atoms, 6 k-points) on 32 vCPUs (Intel Xeon).", "r²SCAN+U single point, 37 runs (spin-polarised): from 4.8 min (160 atoms, 4 k-points) to 79 min (200 atoms, 9 k-points) on 16 vCPUs, summing to 14 h.", "r²SCAN+U single point (200 atoms, 2×2×2 k-mesh, spin-polarised): 21 min on 32 vCPUs (Intel Xeon).", "PBEsol+U single point, 3 runs (40 atoms, spin-polarised): from 22 s (24 k-points) to 75 s (90 k-points) on 16 vCPUs (AMD EPYC), summing to 2.1 min.", "PBEsol+U search for the lowest filling of the orbitals (40 atoms, 8 k-points, spin-polarised, light settings): 3.7 min on 16 vCPUs (AMD EPYC).", "PBEsol+U relaxation (40 atoms, 24 k-points, spin-polarised, 7 steps): 72 s on 16 vCPUs (Intel Xeon).", "PBEsol+U single point with band energies, 2 runs (40 atoms, 90 k-points, spin-polarised): 77 s (bands at 29 k-points) and 1.7 min (bands at 73 k-points) on 16 vCPUs (AMD EPYC).", "PBEsol+U DFPT permittivity and Born charges with their ground state (40 atoms, 48 k-points, 192-point k-mesh for the field's response in a reduced basis, spin-polarised): 13 min on 32 vCPUs (Intel Xeon).", "phono3py and FourPhonon, phonon Boltzmann transport with three-phonon scattering and randomly sampled four-phonon processes, after a fit of force constants to given forces (20 atoms, 315 three-phonon q-points): 5.4 min on 16 vCPUs (AMD EPYC).", "Together these used 500 vCPU-hours."]}}